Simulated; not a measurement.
{"formula": "Na3CeF8", "space_group": "Pm-3m", "property": "Bader charges", "method": {"name": "r²SCAN, with Bader's analysis of the density", "program": "our DFT code", "known_error": "In our tests on over 100 crystals, our DFT code's and VASP's mean charges of an element differed by 0.01 e in the median, and by about 0.3 e at most, in perchlorates, where our DFT code's match a calculation with all the electrons."}, "notes": ["A Bader charge is not an oxidation state: in a salt it's usually smaller, and in an alloy it also counts how the atoms share the space.", "Our own script averages the atoms' charges, and gives any maximum of the density on a bond between two like atoms of a non-metal or metalloid to those atoms.", "Electrons between the atoms, as in an electride, count as an atom's unless the density has a maximum there.", "The remaining notes are on the crystal's structure and ground state.", "r²SCAN leaves the 4f electron of trivalent Ce at the Fermi level, which can make an insulator a metal. A partly filled 4f shell has several states in r²SCAN, and a calculation can end in one that is up to 0.1 eV per atom above the lowest.", "Without a U, r²SCAN can turn an insulating oxide or halide with moments into a metal.", "r²SCAN can give a metal moments that are too large, or that the real one lacks, and can choose the wrong order."], "caution": "The crystal's structure or ground state is in some doubt; see the notes after the results.", "values": {"mean_charges_e": {"Na": 0.91, "Ce": 2.66, "F": -0.67}, "mean_basin_volumes_Å3": {"Na": 8.0, "Ce": 14.7, "F": 15.1}}, "structure": {"cell": {"a": 5.439}, "sites": [["Na", "3c", 0, 0.5, 0.5], ["Ce", "1a", 0, 0, 0], ["F", "8g", 0.2399, 0.2399, 0.2399]], "relaxed_in": "r²SCAN", "starting_structure": "a calculated one from the Alexandria database"}, "ground_state": {"method": "r²SCAN", "program": "our DFT code", "energy_above_hull_meV_per_atom": 50, "magnetic_order": "ferromagnetic", "kind_of_order_is_decided_in_this_method": false}, "notes_on_the_results": {"notes": ["The remaining notes are on the crystal's structure and ground state.", "The magnetic order is undecided, since a rougher run with opposed spins, which are slight within the atomic spheres, ended near or below parallel spins and wasn't followed up.", "The ground state's Fermi level lies about 0.2 eV below a gap of about 2.9 eV, with 1 hole between them for every 12 atoms."]}, "run_times": {"this_property": ["Our DFT code, r²SCAN single point with Bader charges (12 atoms, 9×9×9 k-mesh, spin-polarised): 52 s on 4 vCPUs (Intel Xeon)."]}}